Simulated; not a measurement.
{"formula": "Mg2Mo3O8", "space_group": "P6_3mc", "property": "vacancy", "of": {"defect": "O vacancy", "site": ["O", "2a", 0, 0, 0.0532], "charge": 0}, "method": {"name": "r²SCAN+U (U = 2.7 eV on Mo) supercell, relaxed in a fixed cell", "program": "dft", "known_error": ""}, "notes": ["It is in a supercell of 78 atoms that repeats every 10.0 Å.", "With a U, the energy of elemental O has a shift that is fitted to measured formation enthalpies.", "In the compound the chemical potential of O is at most its element's, and wherever it is lower, the vacancy costs less by as much.", "Only the neutral defect was calculated, though in a crystal with a gap a charged one may cost less.", "An element's sites are numbered in the order in which the structure lists them.", "The remaining notes are on the crystal's structure and ground state.", "A U works against bonds between atoms of Mo or W, and favours moments in their place. There are such bonds in this crystal, whose energy above the hull may therefore be much too high, unless the competing phases have them too.", "In our tests on oxides, the gap in r²SCAN with a U missed measured ones by 0.5 eV on average, and was about as often too wide as too narrow."], "caution": "Some of these results are doubtful; see the notes after them.", "values": {"formation_energy_with_its_atom_put_in_its_element_eV": 4.48, "may_be_in_an_excited_spin_state": true, "element_as": "O₂'s fitted energy", "change_of_net_moment_muB": null}, "structure": {"cell": {"a": 5.764, "c": 9.91}, "sites": [["Mg", "2b", "1/3", "2/3", 0], ["Mg", "2b", "1/3", "2/3", 0.4347], ["Mo", "6c", 0.1456, 0.8544, 0.6964], ["O", "2a", 0, 0, 0.0532], ["O", "2b", "1/3", "2/3", 0.8021], ["O", "6c", 0.1677, 0.8323, 0.3128], ["O", "6c", 0.4873, 0.5127, 0.5801]], "relaxed_in": "r²SCAN+U (U = 2.7 eV on Mo)", "starting_structure": "a measured one from the Crystallography Open Database"}, "ground_state": {"method": "r²SCAN+U", "program": "dft", "energy_above_hull_meV_per_atom": 68, "magnetic_order": "none"}, "notes_on_the_results": {"notes": ["Those differ slightly, which adds to the error of any difference between the runs, and can by itself fail a check.", "Of the sites that DFT relaxed, the cheapest is O1.", "Relaxing moves the nearest atoms: 3 Mo by 0.12 Å outwards on average.", "Some of its spins oppose each other, with up to 1.0 μB on one atom. The crystal's gap in r²SCAN+U is 2.50 eV, and the vacancy leaves 2.0 electrons in it, about 0.5 eV above the valence band. Its empty levels lie down to about 0.1 eV under the conduction band, and further filled levels lie up to about 0.2 eV above the valence band.", "Taken as a simple anion's, the vacancy frees two electrons. A U can hold them on single atoms, so relaxations were started with them on chosen atoms, and with none chosen. In the lowest, they go mainly to 3 Mo at 2.0 Å from the empty site. The moment within those atoms' spheres is 0.9 to 1.0 μB, against 0.0 in the crystal. Of the three starts, one ended in that state. The start on 1 Mo at 2.0 Å and 1 Mo at 3.8 Å ended with them on 3 Mo at 2.0 Å, 0.31 eV higher, and with a net moment of 0.0 μB in the cell against the lowest's 2.0. The start with none chosen, which was run without spin, ended with them on no single atom with a U, 0.38 eV higher. Other placements may be lower, and opposed spins on those atoms weren't calculated.", "A learned potential (PET-OMat) gave DFT its first guesses, and found no other low minimum by pushing the atoms around this vacancy. Also relaxed: O3, 0.79 eV higher (its largest move is Mo's 0.19 Å and its highest filled level lies about 0.5 eV above the valence band). Further sites were relaxed only with that potential, which puts O4 and O2 higher, though it can misrank them.", "Parallel spins gave 2.0 μB. Opposed ones may lie lower, as they did by 0.4 eV in one of our tests, so the moment isn't settled, and the energy may be too high."]}, "run_times": {"this_property": ["The learned potential PET-OMat, relaxations of a supercell with a vacancy (77 atoms, 4 defect positions): 69 s on 16 vCPUs (AMD EPYC).", "r²SCAN+U relaxation in a fixed cell, 7 runs (2×2×2 k-mesh): from 26 s (77 atoms, 6 steps) to 7.7 min (77 atoms, spin-polarised, 10 steps) on 16 vCPUs (AMD EPYC), summing to 14 min.", "r²SCAN+U single point, 2 runs (26 atoms): 12 s (24 k-points) and 20 s (75 k-points) on 4 vCPUs (AMD EPYC).", "r²SCAN+U single point (77 atoms, 25 k-points, spin-polarised): 2.8 min on 16 vCPUs (AMD EPYC).", "r²SCAN+U relaxation in a fixed cell (77 atoms, 2×2×2 k-mesh, spin-polarised, 7 steps): 20 min on 16 vCPUs (AMD EPYC).", "Together these used 10 vCPU-hours.", "Its runs, timed or not, include those on the perfect crystal, but not any shared ones behind its element's energy."]}}